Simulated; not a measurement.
{"formula": "MgAg14Sn", "space_group": "P4/mmm", "property": "plasma frequency and Fermi velocity", "method": {"name": "r²SCAN", "program": "The DFT code and BoltzTraP2 26.3.1", "known_error": "In our tests on 28 metals, its plasma frequencies missed the measured ones by 13% in the median and were mostly too high, most of all in the magnets Fe and FeSn, at 1.7 and 2.6 times the measured."}, "notes": ["BoltzTraP2 interpolated the bands from 3180 irreducible k-points. The sums over the Fermi surface are at 300 K, without spin–orbit coupling. The plasma frequency is Drude's, unscreened. All electrons are taken to have one mean free path λ, which isn't calculated. Correlations that make electrons heavier are left out.", "The remaining notes are on the crystal's structure and ground state.", "r²SCAN puts grey tin, the reference for Sn, about 0.1 eV per atom too far below white tin, the metal (against the real difference in Mehl et al., arXiv:2010.07168). So a metal's formation energy can be about 0.1 eV too high for each Sn atom, as our fit to measured intermetallics also finds, with a wide scatter. That changes its energy above the hull only where elemental Sn is a competing phase."], "structure": {"cell": {"a": 5.847, "c": 8.281}, "sites": [["Mg", "1a", 0, 0, 0], ["Ag", "1b", 0, 0, 0.5], ["Ag", "1d", 0.5, 0.5, 0.5], ["Ag", "2e", 0, 0.5, 0.5], ["Ag", "2f", 0, 0.5, 0], ["Ag", "8r", 0.2472, 0.2472, 0.2535], ["Sn", "1c", 0.5, 0.5, 0]], "relaxed_in": "r²SCAN", "starting_structure": "a calculated one from the Alexandria database"}, "values": {"plasma_frequency_eV": 6.54, "rms_fermi_velocity_1e5_m_per_s": 10.5, "resistivity_times_mean_free_path_1e-16_ohm_m2": 13.0, "lowest_plasma_frequency_eV": 6.47, "highest_plasma_frequency_eV": 6.67, "resistivity_times_mean_free_path_along_best_axis_1e-16_ohm_m2": 12.9, "resistivity_times_mean_free_path_along_worst_axis_1e-16_ohm_m2": 13.0}, "ground_state": {"method": "r²SCAN", "program": "dft", "energy_above_hull_meV_per_atom": 13, "magnetic_order": "none"}, "notes_on_the_results": {"notes": ["The plasma frequency is 6.47 eV in the ab plane and 6.67 along c, with a root mean square of 6.54. On their own k-mesh, these sums have 0.26 states per eV and atom at the Fermi level.", "The resistivity times λ is 13.0 × 10⁻¹⁶ Ω m² in the ab plane and 12.9 along c, with a harmonic mean of 13.0."]}, "run_times": {"this_property": ["r²SCAN single point with band energies, 19 runs (16 atoms, 150 k-points): from 8 s (bands at 39 k-points) to 53 s (bands at 455 k-points) on 16 vCPUs, summing to 9.4 min.", "BoltzTraP2, band interpolation and Boltzmann transport, 5 runs (16 atoms, 6 bands): from 10 s (39 irreducible k-points) to 20 s (1,224 irreducible k-points) on 4 vCPUs (Intel Xeon), summing to 67 s.", "BoltzTraP2, band interpolation and Boltzmann transport (16 atoms, 6 bands, 3,180 irreducible k-points): 67 s on 32 vCPUs (AMD EPYC).", "Together these used 3.2 vCPU-hours."]}}